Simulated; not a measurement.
{"series": "on bare Pt(111): MF₆ dissociates at its bond to F", "what_changes": "the central atom M", "about": "These values are gathered from the members' own records, and the series may have further members that aren't given here. A pair of members is compared in the methods that have both. The methods disagree on it if two put it in opposite orders, each by more than any stated margin, and it's otherwise too close to tell if one is within that margin. Signs are counted likewise. A percentage is null where the mean size is within the margin. Agreement between methods doesn't show that they're right.", "quantities": [{"quantity": "the largest rise on the whole way from the reactants to the products, any desorption included, in eV", "methods_and_checks": ["Plane-wave PAW DFT on slabs in the DFT code, with no zero-point terms. A learned potential proposed the structures, r²SCAN+rVV10 converged them, and any other method is a single point on those. This sort of step missed our check against measurements. Against 10 barriers from the gas to the dissociation of H₂, CH₄ and NH₃ on elemental metals, derived from experiments, r²SCAN+rVV10 was off by 0.34 eV on average (55% of their mean size), and too low in 9. Of 24 differences over 0.3 eV between those cases, r²SCAN+rVV10 had the right sign in 24, and was off by 0.26 eV (35%) on average. Most of the references are for a rigid face, where ours relaxes. That of H₂ on Ru is on the way in from the gas, where ours is a later saddle. No precursor was checked. RPBE has no dispersion term, so can put a state that dispersion binds, as it does a large adsorbed molecule, far too high. The methods' agreement is therefore also counted without it."], "members": [{"member": "Mo", "note": "No saddle was found. Its own record lists a doubt.", "r²SCAN+rVV10": 0.78, "rev-vdW-DF2": 0.99, "RPBE": 1.71}, {"member": "W", "note": "Its own record lists a doubt.", "r²SCAN+rVV10": 0.95, "rev-vdW-DF2": 1.22, "RPBE": 2.11}], "agreement": {"margin": 0.03, "all methods but RPBE": {"on_each_member's_sign": {"agree": 2, "disagree": 0}, "on_each_pair's_order": {"agree": 1, "disagree": 0}}, "all methods": {"on_each_member's_sign": {"agree": 2, "disagree": 0}, "on_each_pair's_order": {"agree": 1, "disagree": 0}}, "rev-vdW-DF2 against r²SCAN+rVV10": {"on_each_member's_sign": {"agree": 2, "disagree": 0}, "on_each_pair's_order": {"agree": 1, "disagree": 0}, "mean_difference": 0.24, "mean_absolute_difference_as_percent_of_the_mean_size": 27.7, "mean_absolute_difference_in_changes_between_members_as_percent_of_their_mean_size": 35.3}, "RPBE against r²SCAN+rVV10": {"on_each_member's_sign": {"agree": 2, "disagree": 0}, "on_each_pair's_order": {"agree": 1, "disagree": 0}, "mean_difference": 1.04, "mean_absolute_difference_as_percent_of_the_mean_size": 120.8, "mean_absolute_difference_in_changes_between_members_as_percent_of_their_mean_size": 135.3}}}, {"quantity": "the adsorption energy, in eV", "methods_and_checks": ["Plane-wave PAW DFT on slabs in the DFT code, with no zero-point terms. A learned potential proposed the structures, r²SCAN+rVV10 converged them, and any other method is a single point on those. This sort of step missed our check against measurements. Against 10 barriers from the gas to the dissociation of H₂, CH₄ and NH₃ on elemental metals, derived from experiments, r²SCAN+rVV10 was off by 0.34 eV on average (55% of their mean size), and too low in 9. Of 24 differences over 0.3 eV between those cases, r²SCAN+rVV10 had the right sign in 24, and was off by 0.26 eV (35%) on average. Most of the references are for a rigid face, where ours relaxes. That of H₂ on Ru is on the way in from the gas, where ours is a later saddle. No precursor was checked. RPBE has no dispersion term, so can put a state that dispersion binds, as it does a large adsorbed molecule, far too high. The methods' agreement is therefore also counted without it."], "members": [{"member": "Mo", "note": "Its own record lists a doubt.", "r²SCAN+rVV10": -0.64, "rev-vdW-DF2": -0.38, "RPBE": 0.34}, {"member": "W", "note": "Its own record lists a doubt.", "r²SCAN+rVV10": -0.44, "rev-vdW-DF2": -0.25, "RPBE": 0.3}], "agreement": {"margin": 0.03, "all methods but RPBE": {"on_each_member's_sign": {"agree": 2, "disagree": 0}, "on_each_pair's_order": {"agree": 1, "disagree": 0}}, "all methods": {"on_each_member's_sign": {"agree": 0, "disagree": 2}, "on_each_pair's_order": {"agree": 0, "disagree": 1}}, "rev-vdW-DF2 against r²SCAN+rVV10": {"on_each_member's_sign": {"agree": 2, "disagree": 0}, "on_each_pair's_order": {"agree": 1, "disagree": 0}, "mean_difference": 0.225, "mean_absolute_difference_as_percent_of_the_mean_size": 41.7, "mean_absolute_difference_in_changes_between_members_as_percent_of_their_mean_size": 35.0}, "RPBE against r²SCAN+rVV10": {"on_each_member's_sign": {"agree": 0, "disagree": 2}, "on_each_pair's_order": {"agree": 0, "disagree": 1}, "mean_difference": 0.86, "mean_absolute_difference_as_percent_of_the_mean_size": 159.3, "mean_absolute_difference_in_changes_between_members_as_percent_of_their_mean_size": 120.0}}}, {"quantity": "the reaction energy, in eV", "methods_and_checks": ["Plane-wave PAW DFT on slabs in the DFT code, with no zero-point terms. A learned potential proposed the structures, r²SCAN+rVV10 converged them, and any other method is a single point on those. This sort of step missed our check against measurements. Against 10 barriers from the gas to the dissociation of H₂, CH₄ and NH₃ on elemental metals, derived from experiments, r²SCAN+rVV10 was off by 0.34 eV on average (55% of their mean size), and too low in 9. Of 24 differences over 0.3 eV between those cases, r²SCAN+rVV10 had the right sign in 24, and was off by 0.26 eV (35%) on average. Most of the references are for a rigid face, where ours relaxes. That of H₂ on Ru is on the way in from the gas, where ours is a later saddle. No precursor was checked. RPBE has no dispersion term, so can put a state that dispersion binds, as it does a large adsorbed molecule, far too high. The methods' agreement is therefore also counted without it."], "members": [{"member": "Mo", "note": "Its own record lists a doubt.", "r²SCAN+rVV10": 0.14, "rev-vdW-DF2": 0.61, "RPBE": 1.71}, {"member": "W", "note": "Its own record lists a doubt.", "r²SCAN+rVV10": 0.38, "rev-vdW-DF2": 0.77, "RPBE": 1.73}], "agreement": {"margin": 0.03, "all methods but RPBE": {"on_each_member's_sign": {"agree": 2, "disagree": 0}, "on_each_pair's_order": {"agree": 1, "disagree": 0}}, "all methods": {"on_each_member's_sign": {"agree": 2, "disagree": 0}, "on_each_pair's_order": {"agree": 0, "disagree": 0, "too_close_to_tell": 1}}, "rev-vdW-DF2 against r²SCAN+rVV10": {"on_each_member's_sign": {"agree": 2, "disagree": 0}, "on_each_pair's_order": {"agree": 1, "disagree": 0}, "mean_difference": 0.43, "mean_absolute_difference_as_percent_of_the_mean_size": 165.4, "mean_absolute_difference_in_changes_between_members_as_percent_of_their_mean_size": 33.3}, "RPBE against r²SCAN+rVV10": {"on_each_member's_sign": {"agree": 2, "disagree": 0}, "on_each_pair's_order": {"agree": 0, "disagree": 0, "too_close_to_tell": 1}, "mean_difference": 1.46, "mean_absolute_difference_as_percent_of_the_mean_size": 561.5, "mean_absolute_difference_in_changes_between_members_as_percent_of_their_mean_size": 91.7}}}]}